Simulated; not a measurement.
{"formula": "Fe2NiPt5", "space_group": "Pbam", "property": "magnetic ground state among collinear orders", "method": {"name": "r²SCAN", "program": "dft", "known_error": "On metals of V to Ni other than oxides and halides in our tests, it told rightly whether a magnet has a net moment or is an antiferromagnet in 82 of 96, made strong magnets' net moments 14% too large on average, and gave moments to 13 of 22 that have no magnetic order. Its competing phases and elements may have used any of our builds. Put on one zero, their energies agreed within 0.13 meV per atom in nine of ten, but about one magnetic run in fifty ended in another state."}, "notes": ["The moments are spins alone, and a site's is that within a sphere whose radius is about 0.4 of its atom's shortest bond.", "A label such as Pt1 counts that element's sites, in the structure's order.", "The values with spin–orbit coupling rest on a further run, with no atom moved and the spins started along c. All the others leave it out.", "Moments that are too large can reverse the polarisation's sign, as they do in iron.", "r²SCAN puts the magnetic metals Cr, Fe and Co too low in energy beside many of their compounds, so one that has been made can seem unstable, most of all where that element is among its competing phases.", "In our tests r²SCAN made most magnetic metals' net moments too large, a few by over half. A weak moment can be several times too large, and even a large one may not be real."], "caution": "Some of these results are doubtful; see the notes after them.", "structure": {"cell": {"a": 5.419, "b": 10.802, "c": 3.866}, "sites": [["Fe", "4g", 0.2428, 0.3755, 0], ["Ni", "2b", 0, 0, 0.5], ["Pt", "2d", 0, 0.5, 0.5], ["Pt", "4g", 0.2325, 0.1179, 0], ["Pt", "4h", 0.0183, 0.7553, 0.5]], "relaxed_in": "r²SCAN", "starting_structure": "a calculated one from the Alexandria database"}, "values": {"magnetic_order": "ferromagnetic", "kind_of_order_is_decided_in_this_method": true, "net_moment_μB_per_formula_unit": 10.0, "magnetisation_T": 1.03, "site_moments_μB": {"Fe": 3.51, "Ni": 1.02, "Pt1": 0.45, "Pt2": 0.46, "Pt3": 0.45}, "spin_polarisation_at_fermi_level_percent": -37, "with_spin_orbit": {"sizes_of_spin_moments_μB": {"Fe": 3.51, "Ni": 1.01, "Pt": 0.45}, "net_spin_moment_μB_per_formula_unit": 9.94}, "without_it_on_the_same_k_points": {"sizes_of_spin_moments_μB": {"Fe": 3.52, "Ni": 1.04, "Pt": 0.47}, "net_spin_moment_μB_per_formula_unit": 10.09}, "list_of_orders": [{"order": "parallel spins", "energy_meV_per_magnetic_atom": 0}, {"order": "spins opposed in none of the Fe–Fe pairs at 3.76 Å, all at 3.83 Å and half at 5.40 Å", "energy_meV_per_magnetic_atom": 12.0}, {"order": "spins opposed in all of the Fe–Fe pairs at 3.76 Å, half at 3.83 Å and 3/4 at 5.40 Å", "energy_meV_per_magnetic_atom": 12.9}, {"order": "spins opposed in none of the Fe–Fe pairs at 3.76 Å, half at 3.83 Å and 3/4 at 5.40 Å", "energy_meV_per_magnetic_atom": 34}]}, "ground_state": {"method": "r²SCAN", "program": "dft", "energy_above_hull_meV_per_atom": 7}, "notes_on_the_results": {"notes": ["By their coarse meshes of k-points, the list's energies can be several meV off.", "The polarisation is averaged over about 0.1 eV, and is negative since it favours the minority spin.", "This is the lowest state found from 16 collinear starts. The list's distances and energies, per Fe or Ni atom, are from rougher runs with fewer k-points, on the structure relaxed from parallel spins. With the two compared states relaxed and with the full k-points, the best other state lies 9.3 meV per Fe or Ni atom higher. The best other state turns over less often than the simplest orders do, as with two layers up and two down, or unevenly, as with one spin in four. Against parallel spins, the lowest of the simplest lies at +32 meV per Fe or Ni atom with the full k-points. The list leaves out further states, from +36 up."]}}